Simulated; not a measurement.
{"material": "amorphous Al₅₃Mg₄₇ oxynitride with 9% N", "nominal_atomic_percent": {"Al": 23.98, "Mg": 21.26, "N": 4.93, "O": 49.83}, "how_its_cells_were_made": "The learned potential PET-MAD-S 1.6 cooled 6 melts of about 101 atoms (starting temperature 3300 to 3600 K) at 73 to 230 K/ps, with its pressure corrected to DFT's, to 45% of their starting temperature, and then to 300 K in a few ps. VASP, in r²SCAN+rVV10 without spin, then relaxed each glass's atoms and volume at 0 K. Springs kept the hot anions from pairing. So fast a quench leaves more disorder than a real glass has, and the composition may really crystallise or unmix.", "cells": 5, "density": {"method": "The volume that VASP's r²SCAN+rVV10 gave after the learned potential's quench.", "known_error": "It was 4% from the measured density (root mean square) in 45 oxide glasses and dense films.", "g_per_cm3": 2.96}, "thermal_conductivity": {"method": "Calculated by the harmonic theory of Allen and Feldman, in r²SCAN+rVV10 without spin, by our plane-wave PAW DFT code. That relaxed each cell's atoms again at its volume, to 0.003 eV/Å, and found its force constants by perturbation theory, at 500 eV and Γ. They were interpolated to 4×4×4 wavevectors, with the long-ranged forces of the Born charges. A mode's diffusivity sums its couplings to the others by the heat flux, and we gave that sum's delta function a Gaussian's standard deviation of 1.3 to 1.5 meV, which is four spacings of the lower half of the modes. The modes have Bose–Einstein statistics, and the structure is frozen at every temperature. Anharmonicity, the long free paths of sound waves, any electrons' heat and a film's interfaces are left out.", "known_error": "It usually reads low, and it failed its check on films. For about 55 bulk oxide glasses at room temperature, it gave a median 0.8 of the measured value, and 0.65 to 1.1 for eight in ten. About a quarter of those were measured as diffusivities, which we multiplied by our own heat capacities. For 19 oxide and nitride films the median was 0.8 too, but that range was 0.5 to 1.6, and it predicted the changes between one laboratory's films no better than assuming none. In–Zn and In–Ga–Zn oxides read 0.45 to 0.75, and no oxide of Hf or Zr could be checked. Other temperatures are nearly unchecked, and the cold values can be much lower still, as Si₃N₄'s was at 100 K.", "numerical_tests": "In tests on three to fourteen oxide cells each, other k-points, a higher cutoff or HSE06 moved the value at 300 K by under 2%. Twice the atoms moved Al₂O₃'s by 2%, and SiO₂'s by −1 ± 8%. VASP's force constants, with our own sum, agreed within 3% in two cells.", "cautions": ["Some of these results are doubtful; see the notes after them."], "at_300_k_w_per_m_k": 1.47, "its_standard_error_over_the_cells": 0.01, "by_cell_at_300_k_w_per_m_k": {"1": 1.51, "2": 1.48, "3": 1.44, "4": 1.46, "5": 1.47}, "thermal_diffusivity_at_300_k_mm2_per_s": 0.595, "by_temperature_w_per_m_k": {"100 K": 0.611, "150 K": 0.945, "200 K": 1.19, "250 K": 1.35, "300 K": 1.47, "400 K": 1.62, "500 K": 1.7, "600 K": 1.75}, "notes_on_the_results": {"cautions": ["In cell 4, the Bragg reflections are near or over our limit for a glass, so there may be some crystalline order."]}}, "minimum_thermal_conductivity": {"method": "Cahill and Pohl's formula, for comparison, with the speeds of sound from Voigt's averages of VASP's r²SCAN+rVV10 elastic constants. For those a learned potential proposed how the ions follow a strain.", "known_error": "For about 75 oxides and nitrides, the value at 300 K was a median 1.0 times the measured one, and 0.7 to 1.6 for eight in ten. Such cells' Young's moduli average about a fifth under the measured ones, so the speeds are probably a tenth low.", "longitudinal_and_transverse_speeds_km_per_s": [7.58, 4.16], "at_300_k_w_per_m_k": 1.4, "at_high_temperature_w_per_m_k": 1.7}, "thermodynamics": {"method": "Our harmonic sums over the same r²SCAN+rVV10 modes of our DFT code, at constant volume.", "known_error": "They weren't checked against measurements. They leave out anharmonicity, expansion, the glass transition and the configurational entropy.", "heat_capacity_j_per_g_k": {"100 K": 0.258, "150 K": 0.447, "200 K": 0.608, "250 K": 0.736, "300 K": 0.835, "400 K": 0.968, "500 K": 1.05, "600 K": 1.1}, "vibrational_entropy_at_300_k_j_per_k_and_mole_of_atoms": 14.6, "zero_point_energy_mev_per_atom": 83.8}, "vibrations": {"method": "Our sums over the same harmonic r²SCAN+rVV10 modes and Allen–Feldman diffusivities of our DFT code, with the cells pooled. A participation ratio is 1 where all atoms share a mode's energy equally.", "known_error": "They weren't checked against measurements. In four cells of various glasses, VASP's wavenumbers agreed within about 5 cm⁻¹ (root mean square). So small a cell describes the lowest band poorly, and overstates a localised mode's participation ratio.", "columns": ["per cent of the modes", "their mean diffusivity in mm²/s", "per cent of the conductivity at 300 K", "their mean participation ratio at Γ", "per cent of the infrared intensity at Γ, by the Born charges of every cell"], "by_wavenumber_per_cm": {"0 to 50": [0.3, 2.387, 2.0, null, 0.0], "50 to 100": [2.6, 1.091, 7.0, 0.31, 0.7], "100 to 150": [5.2, 0.847, 10.6, 0.46, 1.4], "150 to 200": [7.2, 0.757, 12.7, 0.48, 1.9], "200 to 250": [7.9, 0.748, 13.3, 0.48, 2.7], "250 to 300": [8.0, 0.721, 12.3, 0.49, 3.4], "300 to 350": [7.9, 0.67, 10.7, 0.49, 3.6], "350 to 400": [7.5, 0.604, 8.6, 0.49, 5.8], "400 to 450": [7.1, 0.515, 6.5, 0.47, 6.6], "450 to 500": [6.8, 0.433, 4.8, 0.45, 8.0], "500 to 550": [6.2, 0.347, 3.2, 0.4, 7.2], "550 to 600": [5.4, 0.276, 2.0, 0.34, 7.3], "600 to 650": [5.2, 0.253, 1.6, 0.31, 8.8], "650 to 700": [4.8, 0.247, 1.3, 0.28, 9.4], "700 to 750": [4.2, 0.239, 1.0, 0.25, 9.0], "750 to 800": [4.5, 0.224, 0.9, 0.22, 9.9], "800 to 850": [3.9, 0.239, 0.7, 0.2, 7.5], "850 to 900": [2.9, 0.244, 0.5, 0.14, 4.1], "900 to 950": [1.7, 0.201, 0.2, 0.08, 1.8], "950 to 1000": [0.5, 0.092, 0.0, 0.03, 0.7], "1000 to 1050": [0.1, 0.046, 0.0, 0.02, 0.1]}}, "dielectric_response": {"method": "Perturbation theory in r²SCAN+rVV10 by our DFT code, on a shifted 2×2×2 mesh, with the ions' part from the harmonic modes at Γ. One soft mode can dominate that part in a cell, so these are medians over every cell.", "known_error": "These weren't themselves checked against measurements. In 356 oxide cells both constants were a median 2% above those of a method in VASP, whose static constant erred by about 25% against measured oxides. That one was 1.6 to 1.8 times too high for five of nine films with much La or Zr, and only 0.4 to 0.6 of the four highest measured constants, those of Nb₂O₅, SrTa₂O₆, LaLuO₃ and a bismuth borate.", "electronic_dielectric_constant": 2.92, "static_dielectric_constant": 9.17, "mean_born_charges_e": {"Al": 2.55, "Mg": 1.97, "N": -2.13, "O": -1.86}}, "notes_on_the_results": {"remarks": ["1 of the 6 melts showed Bragg peaks at first, and ended amorphous only when cooled again, faster.", "One melt gave no relaxation. The relaxation stalled."]}, "run_times": ["r²SCAN+rVV10 relaxation, perturbation theory with a field and Allen–Feldman sums in our DFT code, 5 runs (97 to 104 atoms): 331 to 427 s each on 16 vCPUs (AMD EPYC)."]}